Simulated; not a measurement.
{"material": "amorphous SiO₂/largely crystalline HfO₂ with an oxide layer of 50% Al and 50% Sc", "family": "dipole layers between amorphous silica and largely crystalline hafnia", "design": {"dopant": "Sc", "codopant": "Al", "share": 50}, "added_cations_1e14_per_cm2": {"Al": 3.63, "Sc": 3.63}, "method": "Learned potentials made this structure. NEP89 quenched the two films, and PET-MAD relaxed them, and then, with every mass set to 25 u, melted the middle of the stack at 5000 K, held it at 3200 K for 4.5 ps, cooled it to 1400 K in 9 ps and then to 100 K, and relaxed it. r²SCAN at 500 eV (PAW, Γ point, dipole correction) then relaxed it for up to 12 steps, towards 0.12 eV/Å. Atoms tagged 0 stayed where the potentials put them, and those tagged 2 moved as one body. The undoped stacks' and crystalline oxides' values were calculated beforehand in the DFT code, with the same PAW files. A threshold shift is the vacuum step of a blank, which is the same stack with a layer of HfO₂, less this stack's.", "check_against_measurements": "This method missed its check: for six elements, differences between mean shifts were 0.32 V off, where 0.25 was allowed and predicting no change gives 0.44. That supports a large change's direction, and not its size. The other quantities are unchecked. Measured with Al alone, in other stacks: +40 mV for each 10¹⁴/cm² (Suarez-Segovia et al., IEEE Electron Device Letters), and +0.12 V for 0.56 nm of its oxide (Zheng et al., IEEE Transactions on Electron Devices, 2022). Measured with Sc alone, in other stacks: −0.05 V for a whole film of its oxide, with fixed charge taken out (Adachi et al., ECS Transactions 11(4), 157, 2007).", "limits": "There is no silicon channel, gate metal or fixed charge, and the layer was put at the interface by hand. The potentials have no explicit long-range electrostatics. PET-MAD's energies favour large dipoles more than r²SCAN's do, so it probably exaggerates differences between layers. The slab's free faces can set its gap. The melt's height is fixed by an assumed volume for each oxide, which the added thickness mostly repeats.", "note": "This is one small glass. Its step scatters from glass to glass by 0.6 to 1.2 V, depending on the layer, so only the mean of many is a prediction. A state's shares are as the DFT code divides it among the atoms, and another division would give other shares.", "zero_of_the_shifts": "The blank only adds HfO₂ to HfO₂, which should shift nothing, yet its vacuum step lies 0.26 ± 0.05 V from that of the stack with no layer, for an unknown cause. So the zero of these shifts is unsure by about that much, and those from the blank were mostly more negative than the measured ones. This layer's mean shift is negative from the blank and positive from the stack with no layer, so the calculation doesn't show which way it moves a threshold.", "threshold_shift_of_all_cells_V": {"mean": -0.108, "standard_error": 0.071, "cells": 127, "mean_from_the_stack_with_no_layer": 0.156}, "r2SCAN": {"vacuum_step_hafnia_less_silica_eV": -1.936, "slab_gap_eV": 4.13, "highest_filled_state_shares": {"Si": 0.01, "O": 0.94, "Hf": 0.01, "Sc": 0.01, "Al": 0.02}, "lowest_empty_state_shares": {"Si": 0.0, "O": 0.39, "Hf": 0.61, "Sc": 0.0, "Al": 0.0}, "threshold_shift_V": 0.153, "largest_force_left_eV_per_angstrom": 0.073, "dopants": {"Al": {"effective_coordination_number": 4.5, "oxygen_bond_angstrom": 1.812, "share_of_its_oxygens_on_Si": 0.29, "share_of_its_oxygens_on_Hf": 0.5}, "Sc": {"effective_coordination_number": 4.53, "oxygen_bond_angstrom": 2.078, "share_of_its_oxygens_on_Si": 0.47, "share_of_its_oxygens_on_Hf": 0.4}}, "Si_O_Si_bridges": 42, "oxygens_on_one_Si": 12, "O_O_bonds": 0}, "structure_from_the_learned_potentials": {"cell_angstrom": [10.5, 10.5, 29.0], "elements": "Si Si Si O O Si O Si O O O O O Si O Si O Si O O O Si O O Si O O O O O Si Si Si O Si Si O Si O O O O Si O Si O O O O O Si Si O O O Si Si O O O Si O O Si O O O O O O O O O O Hf O Hf Hf Hf O O Hf O O O O O O Hf Hf O Hf Hf O O Hf Hf O O Hf Hf Hf O O O Hf O Hf O Hf Hf O O O O O Hf O O Hf O O O O O O O O O O Hf O O O O O Hf O O Hf O O O Hf O O O O Sc Sc O Al Al O O Al Al Sc O O Sc O O O", "tags": "01111111100001010101110111110010001100111110011111000000000100001001011121112222112112211221212212122121211122121112112211112121121122212122222111111111111111111111", "positions_angstrom": [[6.223, 4.49, 6.713], [5.862, 4.368, 9.773], [8.262, 2.648, 10.56], [0.834, 4.332, 16.407], [6.573, 0.62, 13.548], [0.809, 5.886, 11.136], [0.716, 5.133, 9.672], [6.819, 4.041, 15.883], [0.375, 10.197, 11.136], [4.187, 0.811, 6.063], [7.568, 8.087, 6.164], [6.368, 3.982, 8.241], [7.666, 4.291, 5.965], [4.706, 5.465, 14.087], [9.73, 7.758, 7.646], [4.262, 9.5, 11.367], [4.166, 2.169, 8.257], [10.42, 10.393, 12.678], [9.373, 4.705, 7.9], [8.817, 9.988, 12.745], [4.413, 9.494, 13.007], [4.449, 8.456, 14.263], [4.89, 8.663, 6.518], [6.041, 4.801, 14.7], [7.601, 0.513, 12.356], [5.993, 5.916, 10.125], [7.758, 7.553, 11.137], [8.344, 1.914, 11.999], [3.679, 10.112, 8.356], [10.27, 10.38, 7.373], [7.48, 0.157, 9.418], [9.988, 9.17, 8.387], [6.169, 7.696, 6.973], [6.127, 0.39, 8.538], [6.442, 7.458, 10.194], [3.327, 4.277, 11.538], [9.416, 6.224, 5.616], [9.2, 7.764, 6.111], [9.633, 3.398, 10.24], [2.373, 5.621, 11.497], [5.022, 7.013, 13.749], [8.974, 7.121, 14.516], [1.251, 8.954, 10.577], [8.571, 9.499, 9.064], [10.389, 3.931, 8.912], [5.234, 8.365, 10.795], [8.226, 1.578, 9.344], [6.923, 3.532, 10.664], [0.542, 7.536, 10.994], [2.751, 9.003, 11.072], [9.216, 4.729, 6.269], [3.746, 9.859, 6.736], [6.428, 7.874, 8.597], [5.076, 3.48, 6.108], [2.205, 9.547, 6.196], [0.645, 10.102, 6.04], [0.906, 2.618, 6.37], [0.977, 9.071, 9.007], [0.717, 1.18, 5.568], [4.333, 4.032, 10.262], [3.995, 2.358, 6.637], [5.842, 6.102, 6.675], [2.51, 2.918, 6.244], [4.596, 0.791, 9.019], [4.408, 0.484, 10.625], [0.59, 2.769, 7.99], [10.373, 3.712, 5.694], [2.954, 8.157, 14.826], [10.183, 8.895, 5.345], [4.776, 8.439, 19.062], [7.003, 10.44, 10.961], [4.286, 4.573, 12.835], [9.792, 4.634, 21.833], [2.531, 2.338, 14.601], [8.089, 4.929, 18.249], [1.152, 6.183, 19.947], [1.043, 0.499, 22.126], [6.292, 8.407, 23.223], [2.788, 3.16, 23.225], [6.292, 9.881, 21.834], [6.051, 4.489, 17.312], [9.482, 1.986, 19.481], [6.291, 1.908, 21.64], [1.015, 0.988, 19.898], [7.167, 6.897, 17.699], [4.54, 1.864, 23.598], [1.042, 1.869, 23.598], [4.506, 0.58, 20.08], [6.274, 1.508, 19.416], [9.791, 3.162, 23.226], [2.793, 9.884, 21.84], [10.002, 7.62, 19.568], [6.288, 3.159, 23.225], [2.758, 5.935, 17.75], [1.042, 7.117, 23.599], [9.795, 8.412, 23.227], [4.391, 9.699, 17.378], [2.792, 1.911, 21.64], [5.282, 8.87, 15.629], [4.541, 0.497, 22.125], [4.539, 5.745, 22.119], [6.461, 0.537, 15.525], [6.295, 7.157, 21.636], [4.409, 5.888, 19.785], [8.037, 1.864, 23.597], [0.851, 10.268, 17.911], [4.745, 2.929, 19.321], [2.919, 1.834, 19.603], [8.042, 7.114, 23.592], [1.041, 5.75, 22.123], [6.619, 7.546, 19.495], [1.038, 4.311, 23.652], [0.996, 6.798, 15.593], [2.826, 8.309, 17.388], [2.261, 3.662, 19.124], [4.54, 4.305, 23.646], [0.888, 4.888, 18.281], [10.252, 8.833, 17.008], [9.798, 1.913, 21.642], [2.792, 8.409, 23.225], [1.077, 4.196, 13.954], [7.605, 2.98, 18.909], [2.891, 0.626, 17.947], [8.026, 0.71, 20.067], [8.04, 4.306, 23.648], [7.858, 5.899, 20.016], [9.794, 9.884, 21.839], [4.414, 0.635, 15.851], [10.174, 5.75, 12.322], [6.291, 4.631, 21.833], [2.948, 7.358, 19.348], [9.772, 6.29, 18.056], [4.543, 7.112, 23.592], [2.79, 7.161, 21.638], [9.802, 7.163, 21.639], [1.154, 8.732, 19.408], [8.04, 5.746, 22.121], [8.264, 8.579, 19.582], [2.788, 4.633, 21.837], [8.041, 0.495, 22.125], [4.544, 9.554, 23.65], [8.04, 9.556, 23.651], [1.044, 9.559, 23.655], [4.186, 4.39, 18.167], [0.36, 1.306, 13.215], [1.554, 0.133, 16.001], [6.87, 2.456, 15.774], [9.841, 3.909, 18.998], [10.245, 5.423, 14.82], [8.456, 8.006, 16.317], [8.326, 4.656, 16.146], [2.254, 3.942, 15.374], [2.668, 6.882, 16.136], [2.395, 2.992, 11.766], [9.926, 1.084, 17.844], [1.485, 2.627, 13.204], [2.891, 1.431, 16.06], [9.194, 7.567, 12.521], [7.876, 9.735, 15.826], [0.406, 9.019, 13.397], [0.978, 8.83, 15.236], [3.464, 5.43, 15.227], [6.071, 0.29, 17.821], [3.304, 3.177, 16.755]]}, "structure_after_r2SCAN": {"cell_angstrom": [10.5, 10.5, 29.0], "elements": "Si Si Si O O Si O Si O O O O O Si O Si O Si O O O Si O O Si O O O O O Si Si Si O Si Si O Si O O O O Si O Si O O O O O Si Si O O O Si Si O O O Si O O Si O O O O O O O O O O Hf O Hf Hf Hf O O Hf O O O O O O Hf Hf O Hf Hf O O Hf Hf O O Hf Hf Hf O O O Hf O Hf O Hf Hf O O O O O Hf O O Hf O O O O O O O O O O Hf O O O O O Hf O O Hf O O O Hf O O O O Sc Sc O Al Al O O Al Al Sc O O Sc O O O", "tags": "01111111100001010101110111110010001100111110011111000000000100001001011121112222112112211221212212122121211122121112112211112121121122212122222111111111111111111111", "positions_angstrom": [[6.223, 4.49, 6.713], [5.933, 4.367, 9.766], [8.285, 2.622, 10.55], [1.123, 4.092, 16.233], [6.72, 0.408, 13.483], [0.922, 5.853, 11.105], [0.769, 5.109, 9.651], [7.123, 3.883, 15.641], [0.647, 10.214, 11.148], [4.187, 0.811, 6.063], [7.568, 8.087, 6.164], [6.368, 3.982, 8.241], [7.666, 4.291, 5.965], [4.965, 5.326, 13.925], [9.73, 7.758, 7.646], [4.37, 9.431, 11.316], [4.166, 2.169, 8.257], [10.588, 10.361, 12.653], [9.373, 4.705, 7.9], [8.994, 9.932, 12.604], [4.509, 9.41, 12.954], [4.658, 8.307, 14.134], [4.89, 8.663, 6.518], [6.324, 4.629, 14.456], [7.736, 0.432, 12.284], [6.193, 5.88, 10.166], [7.93, 7.555, 11.088], [8.417, 1.875, 11.981], [3.679, 10.112, 8.356], [10.27, 10.38, 7.373], [7.496, 0.172, 9.378], [9.988, 9.17, 8.387], [6.169, 7.696, 6.973], [6.127, 0.39, 8.538], [6.59, 7.436, 10.178], [3.413, 4.237, 11.438], [9.416, 6.224, 5.616], [9.2, 7.764, 6.111], [9.625, 3.432, 10.246], [2.484, 5.593, 11.446], [5.267, 6.882, 13.592], [9.274, 7.036, 14.471], [1.382, 8.911, 10.537], [8.571, 9.499, 9.064], [10.389, 3.931, 8.912], [5.395, 8.319, 10.818], [8.267, 1.581, 9.31], [6.91, 3.444, 10.668], [0.646, 7.505, 10.986], [2.904, 8.842, 10.956], [9.216, 4.729, 6.269], [3.746, 9.859, 6.736], [6.428, 7.874, 8.597], [5.076, 3.48, 6.108], [2.205, 9.547, 6.196], [0.645, 10.102, 6.04], [0.906, 2.618, 6.37], [0.977, 9.071, 9.007], [0.717, 1.18, 5.568], [4.377, 4.098, 10.137], [3.995, 2.358, 6.637], [5.842, 6.102, 6.675], [2.51, 2.918, 6.244], [4.596, 0.791, 9.019], [4.447, 0.44, 10.621], [0.59, 2.769, 7.99], [10.373, 3.712, 5.694], [3.174, 7.957, 14.684], [10.183, 8.895, 5.345], [5.066, 8.261, 18.911], [7.054, 10.43, 10.918], [4.426, 4.455, 12.708], [10.105, 4.443, 21.615], [2.782, 2.16, 14.403], [8.39, 4.725, 18.038], [1.434, 5.998, 19.742], [1.356, 0.308, 21.908], [6.605, 8.216, 23.004], [3.101, 2.969, 23.007], [6.605, 9.69, 21.615], [6.354, 4.289, 17.073], [9.79, 1.794, 19.267], [6.604, 1.717, 21.422], [1.323, 0.806, 19.697], [7.403, 6.684, 17.499], [4.853, 1.673, 23.38], [1.354, 1.678, 23.38], [4.814, 0.405, 19.866], [6.589, 1.331, 19.218], [10.104, 2.971, 23.007], [3.106, 9.693, 21.621], [10.33, 7.444, 19.322], [6.601, 2.968, 23.006], [3.057, 5.76, 17.585], [1.355, 6.926, 23.38], [10.108, 8.22, 23.009], [4.665, 9.531, 17.232], [3.105, 1.72, 21.421], [5.51, 8.685, 15.5], [4.854, 0.306, 21.906], [4.852, 5.554, 21.9], [6.764, 0.377, 15.442], [6.608, 6.966, 21.418], [4.745, 5.7, 19.586], [8.35, 1.673, 23.378], [1.184, 10.096, 17.777], [5.054, 2.75, 19.088], [3.235, 1.678, 19.397], [8.355, 6.923, 23.374], [1.354, 5.559, 21.904], [6.901, 7.332, 19.295], [1.35, 4.12, 23.433], [1.27, 6.589, 15.507], [3.112, 8.137, 17.234], [2.575, 3.496, 18.916], [4.853, 4.114, 23.428], [1.185, 4.699, 18.076], [10.553, 8.614, 16.99], [10.11, 1.722, 21.423], [3.105, 8.218, 23.007], [1.402, 4.112, 13.795], [7.915, 2.777, 18.683], [3.186, 0.456, 17.774], [8.338, 0.517, 19.853], [8.353, 4.115, 23.429], [8.13, 5.669, 19.797], [10.107, 9.692, 21.62], [4.709, 0.474, 15.717], [10.334, 5.69, 12.326], [6.604, 4.44, 21.615], [3.259, 7.177, 19.174], [10.049, 6.087, 17.845], [4.856, 6.921, 23.373], [3.103, 6.97, 21.42], [10.115, 6.972, 21.421], [1.501, 8.555, 19.286], [8.353, 5.555, 21.902], [8.559, 8.351, 19.357], [3.101, 4.442, 21.618], [8.354, 0.304, 21.907], [4.857, 9.363, 23.432], [8.353, 9.364, 23.432], [1.357, 9.368, 23.437], [4.495, 4.216, 17.941], [0.463, 1.288, 13.202], [1.848, -0.081, 15.844], [7.209, 2.299, 15.543], [10.144, 3.708, 18.784], [10.504, 5.275, 14.663], [8.722, 7.843, 16.252], [8.623, 4.507, 15.912], [2.552, 3.77, 15.198], [2.952, 6.703, 15.992], [2.511, 2.922, 11.593], [10.254, 0.904, 17.637], [1.683, 2.516, 13.063], [3.169, 1.243, 15.847], [9.36, 7.537, 12.488], [8.185, 9.569, 15.692], [0.559, 8.976, 13.36], [1.195, 8.61, 15.141], [3.782, 5.269, 15.12], [6.386, 0.089, 17.65], [3.599, 2.983, 16.555]]}, "run_times": ["melt and quench of 2 cells with the learned potential PET-MAD, 64 runs (164 atoms): 2,060 to 5,225 s each on 4 vCPUs (AMD EPYC, Intel Xeon).", "r²SCAN relaxation, 128 runs (164 atoms): 98 to 963 s each on 16 vCPUs (AMD EPYC, Intel Xeon).", "HSE06 single point, 4 runs (164 atoms): 377 to 1,376 s each on 16 vCPUs (AMD EPYC, Intel Xeon)."]}